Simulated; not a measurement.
{"defect": "interstitial C", "place": "1.3 Å from the electrode's outer plane at interface 1", "stack": "amorphous Al₂O₃ between Mo(110) electrodes", "series": ["Interstitial C, in a stack of amorphous Al₂O₃ between Mo(110) electrodes, by its depth", "Interstitials at interface 1, in a stack of amorphous Al₂O₃ between Mo(110) electrodes, by the element", "Interstitial C at the interface, for amorphous Al₂O₃ between electrodes, by the electrode"], "model": "The clean cell has 245 atoms and an area of 112 Å², with sides of 10.3 and 10.9 Å. It repeats the electrode and the oxide with no vacuum, so it's a shorted capacitor with two interfaces, whose outer planes of metal are 18.4 Å apart. The electrode is 5 atomic planes of bcc Mo(110). It has r²SCAN's lattice. The oxide has its exact formula, with no further oxygen for the electrode. So thin a glass lies partly in layers along the electrodes. The learned potential PET-MAD melted the oxide and cooled it over 19 ps to its bulk's density, with springs that kept the electrode whole and the layers from mixing. r²SCAN took the lowest of 3 such stacks, moved oxygen between its faces and its middle to let out a frozen charge, tried 56 local disturbances on it (none of the last round lowered it by over 0.06 eV), and relaxed its atoms and period. It is one model, and a real interface has many structures. A barrier comes from a straight line through the oxide's inner potentials, extended towards the metal, though in a glass they can bend. ", "method": "Plane-wave PAW DFT, with waves that fade out about a cutoff of 510 eV and end at 561, a shifted 2×2×1 k-mesh and 0.2 eV of Gaussian smearing, extrapolated to none. The meta-GGA r²SCAN relaxed all the atoms. The screened hybrid HSE06, the meta-GGA LAK and the GGA PBEsol are single points on its structures. Each functional's last run had a search for lower electronic states, and a free spin unless a note says otherwise. A hybrid gives the oxide the widest gap of these, and is the least suited to the metal. The learned potential PET-MAD tried it in 14 voids of this region, and relaxed 26 more starts around the best. r²SCAN relaxed 5 of the resulting forms. Before r²SCAN's lowest form was chosen, another learned potential relaxed 64 distortions of the best so far, and r²SCAN relaxed 2 of the new forms that it gave. The lattice is the clean stack's. Every formation energy includes r²SCAN's step to a 4×4×1 mesh, which is +0.01 eV. The oxide's band edges are its bulk's in the same functional, lined up by the potential at its inner atoms. A glass's lie in the tails of its bands. The cell is neutral, so any charge on the defect comes from the electrodes, whose Fermi level sets it. Every value is for this cell's 8.9 × 10¹³ defects per cm², with no correction to a lone defect. Inside the oxide that density favours smaller charges, lowers a positive defect's levels and raises a negative one's. No value has vibrations or temperature.", "known_errors": "Against 10 measured barriers for electrons, in stacks with stoichiometric interfaces, HSE06 was 1.34 eV off on average (42% of their size), mostly too low. That failed our check, as it did no better between like cases than predicting no change. Against 8 measured barriers for electrons, in stacks with oxidised interfaces, HSE06 was 0.80 eV off on average (25% of their size), mostly too low. That failed our check, as it did no better between like cases than predicting no change. A defect's shift of the barrier had the measured sign in 9 of 9 cases in HSE06, as a median over sites, though 7 of those medians were under 0.1 eV. No formation energy or size of a shift was checked. Where this model's barriers differ from a real gate's, a defect inside the oxide can take another charge there, and its energy differs by about its charge times that. In r²SCAN, doubling the cell's area (at one k-point) lowered the formation energies of charged defects inside the oxide by 0.07 to 0.21 eV in HfO₂ (four cases, averaging 3.5% of their mean size) and by 0.4 to 0.5 eV in SiO₂ (three, 23%). It moved two in amorphous Al₂O₃ by −0.1 and +0.7 eV, the second of which had rebuilt the small cell's glass, and two at an interface by up to 0.06 eV. A harder search, from other random starts, agreed within 0.02 eV in 22 of 23 sampled cases, and lowered one O vacancy in a glass by 1.4 eV (23%). Both used only PET-MAD. Further starts from another learned potential lowered 5 of 50 cases by over 0.1 eV, by a median of 0.4 eV (19%) and up to 4.8, and the method says whether this case had those. No search annealed, so a lower form can still be missed, above all in a glass.", "notes": ["In r²SCAN the bonding also changed over 5 Å from the defect (O126–Al228), which is particular to this model, and the bands' shifts include that dipole.", "The barrier's shift is this form's, and not the defect's in general. In r²SCAN another form, in which no atom has left its site, is 0.36 eV higher, and at this cell's density shifts it by +0.05 eV instead of −0.24.", "In LAK the program warned that some Bader basins are unstable, as they can be in a metal, so those atoms' charges are less sure."], "conventions": "A formation energy exchanges atoms with graphite. A solid element has its r²SCAN structure and no spin. Edges and peaks count from the Fermi level, and the near atoms' places from the defect, with z rising through the oxide from interface 1 to 2. The barrier runs from the Fermi level to the oxide's conduction edge. The bands' shift fades towards a far electrode because the two are shorted. The barrier's shift follows that of the bands back to the nearer interface, and a positive one raises the electrode's effective work function. A peak is one in the density of Kohn–Sham states on the oxide's atoms near the defect, between −5 and +2.8 eV, and isn't a charge transition level. An orbital of both spins that lay wholly on those atoms would count as two states.", "formation_energy_eV": {"HSE06": 0.16, "LAK": 0.49, "r²SCAN": 0.09, "PBEsol": -0.01}, "electron_barrier_of_the_clean_interface_eV": {"HSE06": 1.88, "LAK": 1.63, "r²SCAN": 1.53, "PBEsol": 1.1}, "shift_of_that_barrier_eV": {"HSE06": -0.24, "LAK": -0.25, "r²SCAN": -0.24, "PBEsol": -0.22}, "agreement_of_the_functionals": {"formation_energy": "within 0.05 eV of zero in some, with a spread of 0.50 eV, or 267% of its mean size", "shift_of_the_barrier": "the same sign in all, with a spread of 0.03 eV, or 13% of its mean size"}, "relaxed_structure": {"r²SCAN": {"bonds_angstrom": {"C246": {"Al222": 2.03, "Mo80": 2.07, "Al160": 2.1, "Mo71": 2.15, "Mo67": 2.23}}, "new_bonds_between_host_atoms_angstrom": {"Al118–O130": 2.12, "O126–Al136": 2.09, "Al160–O196": 2.11}, "broken_bonds_angstrom": {"Mo80–Al160": 3.87, "O126–Al228": 2.59}, "largest_move_of_a_host_atom_angstrom": {"within 5 Å": 1.05, "beyond": 0.5}, "near_atoms_angstrom": {"C246": [0.0, 0.0, 0.0], "Al222": [0.34, 1.71, 1.05], "Mo80": [-0.96, 1.24, -1.35], "Al160": [-0.48, -1.73, 1.09], "Mo71": [-0.54, -1.51, -1.42], "Mo67": [1.76, 0.46, -1.29], "O86": [2.7, -0.83, 0.3], "Al192": [2.08, -0.58, 1.99], "O191": [1.71, 1.13, 2.15], "O152": [0.67, -1.57, 2.45], "O114": [-2.0, -1.37, 1.94], "O90": [-1.05, 2.17, 2.12], "Mo70": [2.05, -2.26, -1.26], "O110": [1.37, 3.22, 0.9], "Mo54": [0.63, -0.53, -3.52], "Mo78": [1.6, 3.08, -1.21], "Mo65": [-3.31, -0.9, -1.4]}}}, "other_minima_without_the_electronic_search": {"r²SCAN": [{"eV_higher": 0.17, "bonded_to": "three Mo and one Al"}, {"eV_higher": 0.25, "bonded_to": "three Mo and two Al"}, {"eV_higher": 0.36, "bonded_to": "five Mo"}]}, "electrons": {"HSE06": {"oxide_edges_nearest_the_defect_in_the_clean_stack_eV": {"valence": -3.56, "conduction": 1.88}, "those_edges_as_the_layer_of_defects_shifts_them_eV": {"valence": -3.87, "conduction": 1.56}, "peaks_that_it_adds_in_that_gap": "none found", "bader_electrons_gained_by_the_electrode": -1.02, "bader_charges": {"C246": -2.01, "Al222": 2.46, "Mo80": 0.15, "Al160": 2.33, "Mo71": -0.2, "Mo67": 0.43}, "their_changes_from_the_clean_stack": {"Al222": 0.28, "Mo80": 0.76, "Al160": 0.69, "Mo71": 0.27, "Mo67": 0.2}, "spin_on_the_near_atoms_muB": 0.0, "shift_of_the_oxide's_bands_eV_by_distance_from_that_interface": {"4 Å": -0.24, "7 Å": -0.15, "10 Å": -0.14, "12 Å": -0.11, "15 Å": -0.05}}, "LAK": {"oxide_edges_nearest_the_defect_in_the_clean_stack_eV": {"valence": -2.86, "conduction": 1.63}, "those_edges_as_the_layer_of_defects_shifts_them_eV": {"valence": -3.17, "conduction": 1.32}, "peaks_that_it_adds_in_that_gap": "none found", "bader_electrons_gained_by_the_electrode": -1.04, "bader_charges": {"C246": -2.14, "Al222": 2.49, "Mo80": 0.19, "Al160": 2.37, "Mo71": -0.2, "Mo67": 0.46}, "their_changes_from_the_clean_stack": {"Al222": 0.29, "Mo80": 0.8, "Al160": 0.74, "Mo71": 0.29, "Mo67": 0.21}, "spin_on_the_near_atoms_muB": 0.0, "shift_of_the_oxide's_bands_eV_by_distance_from_that_interface": {"4 Å": -0.24, "7 Å": -0.16, "10 Å": -0.14, "12 Å": -0.11, "15 Å": -0.05}}, "r²SCAN": {"oxide_edges_nearest_the_defect_in_the_clean_stack_eV": {"valence": -2.84, "conduction": 1.53}, "those_edges_as_the_layer_of_defects_shifts_them_eV": {"valence": -3.15, "conduction": 1.22}, "peaks_that_it_adds_in_that_gap": "none found", "bader_electrons_gained_by_the_electrode": -1.03, "bader_charges": {"C246": -2.03, "Al222": 2.48, "Mo80": 0.16, "Al160": 2.35, "Mo71": -0.2, "Mo67": 0.43}, "their_changes_from_the_clean_stack": {"Al222": 0.29, "Mo80": 0.75, "Al160": 0.7, "Mo71": 0.28, "Mo67": 0.2}, "spin_on_the_near_atoms_muB": 0.0, "shift_of_the_oxide's_bands_eV_by_distance_from_that_interface": {"4 Å": -0.24, "7 Å": -0.15, "10 Å": -0.14, "12 Å": -0.11, "15 Å": -0.05}}, "PBEsol": {"oxide_edges_nearest_the_defect_in_the_clean_stack_eV": {"valence": -2.52, "conduction": 1.1}, "those_edges_as_the_layer_of_defects_shifts_them_eV": {"valence": -2.81, "conduction": 0.81}, "peaks_that_it_adds_in_that_gap": "none found", "bader_electrons_gained_by_the_electrode": -0.93, "bader_charges": {"C246": -1.9, "Al222": 2.4, "Mo80": 0.14, "Al160": 2.25, "Mo71": -0.17, "Mo67": 0.41}, "their_changes_from_the_clean_stack": {"Al222": 0.34, "Mo80": 0.65, "Al160": 0.65, "Mo71": 0.26, "Mo67": 0.19}, "spin_on_the_near_atoms_muB": 0.0, "shift_of_the_oxide's_bands_eV_by_distance_from_that_interface": {"4 Å": -0.22, "7 Å": -0.13, "10 Å": -0.13, "12 Å": -0.1, "15 Å": -0.04}}}, "run_times": ["survey of an interstitial's places with the learned potential PET-MAD (246 atoms): 190 s on 16 vCPUs (AMD EPYC).", "search of the defect's forms with the learned potential PET-MAD (246 atoms): 317 s on 16 vCPUs (AMD EPYC).", "relaxation with r²SCAN, 9 runs (245 to 246 atoms): 64 to 672 s each on 16 vCPUs (AMD EPYC, AMD EPYC 9755, Intel Xeon).", "single point with r²SCAN, 4 runs (245 to 246 atoms): 315 to 1,197 s each on 16 vCPUs (AMD EPYC, Intel Xeon, Intel Xeon 6975P-C).", "relaxations with a learned potential, and not DFT (246 atoms): 14 s on one shared H100.", "single point with HSE06 (245 atoms): 140 s on one H200.", "run in the DFT code that needed a larger machine (246 atoms): 3,404 s on 32 vCPUs (Intel Xeon).", "single point with HSE06 (246 atoms): 182 s on one H100.", "single point with LAK, 2 runs (245 to 246 atoms): 856 to 1,532 s each on 16 vCPUs (AMD EPYC).", "single point with PBEsol, 2 runs (245 to 246 atoms): 399 to 1,550 s each on 16 vCPUs (AMD EPYC, Intel Xeon)."]}